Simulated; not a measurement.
{"material": "amorphous WO₃", "defect": "Re in place of W", "method": "These results are calculated by density functional theory, in the hybrid HSE06 unless a key names another functional. The film is modelled by 6 periodic cells, with no surface, which were chosen from 7 for a low energy and a wide gap. First the learned potential PET-MAD-S 1.6 quenched them from the melt at about 70 K/ps, with springs to keep hot anions from pairing. r²SCAN then aged each by keeping whichever of over 100 local disturbances lowered it, and r²SCAN+rVV10 relaxed it to zero stress. Plain r²SCAN then relaxed its atoms once more. Each site is a random W atom of a cell. The film only relaxes about the defect, and isn't melted or annealed with it, so an impurity that was there during growth may be bonded otherwise. Our plane-wave PAW DFT code relaxed each charge at fixed volume and spin, first in r²SCAN (500 eV) from distorted starts and from the neighbouring charges' structures, and then in HSE06 (450 eV) from the best of those, at Γ. Spin–orbit coupling and zero-point motion are left out. Charged cells have Kumagai and Oba's correction, and vertical levels that of Gake et al., both in our own code, with the film's dielectric constants from perturbation theory in r²SCAN, at Γ in one to three of its cells.", "known_error": "In our tests, mostly on vacancies, H and main-group guests in oxides and nitrides, a site's thermodynamic level in HSE06 moved by 0.05 eV in VASP at the same structures (root mean square), by 0.2 in a cell four times as large, and by 0.2 with 60% more starts, which moved a mean of six sites by 0.1. Most hardly moved, and a few by 1 eV or more. Those starts moved HSE06's vertical levels by 0.4 eV, and formation energies in both HSE06 and r²SCAN by 0.2, apart from two sites in Si₃N₄. Where we compared them, HSE06's gaps of such cells lay from about 1.5 eV under measured ones (SiO₂ and AlN) to about 1 over (Nb₂O₅), so whether a level near an edge is in a real film's gap isn't settled.", "check_against_measurements": "In HSE06, eleven vertical levels in amorphous oxides were 0.9 eV from measured absorption, photoemission and detrapping energies (root mean square), which misses our bar of 0.6, though an absorption also has the attraction that these leave out. The error in a change was 1.2 eV, against 2.1 for predicting none. HSE06's thermodynamic levels in two silicate glasses failed against redox potentials in melts: under 80% of pairs were in order, and changes were worse than predicting none. A melt compensates each charge and these cells don't, and the errors follow the defect's charge, by about 1 eV for each unit.", "definitions": "A level is the Fermi level at which two relaxed charges are equal in energy, whatever barrier lies between them. A vertical level keeps the atoms of its first charge, and has no attraction between electron and hole. Each method's edges are its own highest filled and lowest empty levels of the same cell with nothing added. They can be tail states, and they and the film's own traps can lie on the miscoordinated atoms that a fast quench leaves. U is the level at which a charge gains an electron less that at which it loses one. It is given only at sites where every carrier is on or beside the defect, and the spin on the Re changes in both steps with no bond between anions made or broken, so its mean needn't be the difference of the mean levels. A carrier counts as spread if under about half of it lies in a sphere of 15 atoms' volume. So small a cell can't hold a shallow, hydrogen-like state. A state with no unpaired electron is spin-restricted. Each method has its own state of each charge, which is the lowest that it found, except that one with a spread carrier has to be 0.7 eV lower to count, and one with a carrier trapped elsewhere 0.5 eV. Charges that weren't tried can be lower, as the film itself can trap further carriers. A bond is any contact within 0.45 Å of the covalent radii's sum that no third atom bridges at over 80°. Formation energies have the Fermi level at the method's own valence edge, and exchange atoms with hcp Re and bcc W. They leave out what the glass itself gained, where undoing the defect shows a gain. If the Re held all the change, its formal valence would be the charge plus 6. An atom's spin or share is that in its Voronoi cell.", "charges_tried": ["+1", "0", "−1", "−2", "−3"], "site": "2 of 6", "place_angstrom": [4.5, 9.05, 0.44], "bonds_of_the_W_that_was_there_in_r2scan": "O at 1.68, O at 1.85, O at 1.85, O at 1.92, O at 2.07 Å", "the_host_cells_atoms_by_number_of_bonds_in_r2scan": {"O": {"1": 19, "2": 58, "3": 4}, "W": {"5": 15, "6": 12}}, "structure_before_relaxing_made_from_the_r2scan_host": {"lattice_angstrom": [[9.794, -2.125, -1.981], [-2.135, 13.825, -0.435], [-2.049, -0.356, 15.87]], "positions_angstrom": {"O1": [0.78, 3.39, 9.56], "O2": [3.49, 8.09, 4.12], "O3": [7.04, 2.74, 9.49], "O4": [1.78, 6.83, 13.03], "O5": [-0.27, 7.88, 4.5], "O6": [2.2, 2.24, 11.39], "O7": [0.36, 8.74, 12.01], "O8": [5.17, 2.15, 13.73], "O9": [0.74, 8.05, 9.53], "O10": [2.7, 1.98, 8.86], "O11": [0.16, 4.12, 12.23], "O12": [7.6, 4.04, 3.63], "O13": [1.6, 5.73, 10.34], "O14": [3.06, 12.86, 13.17], "O15": [6.7, 0.85, 7.59], "O16": [-3.79, 3.27, 6.78], "O17": [1.76, 8.35, 6.34], "O18": [1.14, 0.55, 2.62], "O19": [4.11, 7.85, 7.88], "O20": [4.82, 11.45, 7.98], "O21": [-0.67, 11.83, 12.25], "O22": [6.52, 8.84, 3.23], "O23": [2.65, 3.65, 4.34], "O24": [5.3, 9.58, 9.91], "O25": [6.31, 9.47, 0.43], "O26": [5.66, 7.58, 5.26], "O27": [7.62, 1.53, 2.69], "O28": [-0.51, 7.17, 7.31], "O29": [4.57, 9.78, -1.5], "O30": [6.61, 11.49, 11.21], "O31": [6.63, 1.05, 11.46], "O32": [2.16, 10.66, 11.9], "O33": [4.09, 12.03, 10.43], "O34": [2.71, 9.66, 9.32], "O35": [6.29, 10.6, 5.08], "O36": [6.04, -1.4, 5.83], "O37": [7.24, 10.96, 8.69], "O38": [0.91, 2.49, 6.71], "O39": [-0.95, 12.37, 6.04], "O40": [4.49, 6.76, 13.22], "O41": [4.12, 0.53, 11.91], "O42": [4.49, 6.75, 10.45], "O43": [-1.43, 12.28, 0.73], "O44": [1.27, 5.13, 7.83], "O45": [3.73, 10.32, 1.22], "O46": [3.11, 4.63, 12.0], "O47": [-1.84, 11.45, 8.54], "O48": [4.05, 9.77, 6.14], "O49": [-1.33, 9.64, 6.51], "O50": [4.67, 7.76, 1.75], "O51": [3.35, -2.22, 14.69], "O52": [6.8, 6.34, 3.0], "O53": [5.23, 2.81, 2.49], "O54": [-1.17, 12.67, 15.07], "O55": [3.34, 6.13, 5.99], "O56": [4.64, 10.45, 12.72], "O57": [8.07, -0.23, 9.7], "O58": [1.12, 7.19, -2.17], "O59": [-1.34, 3.92, 7.62], "O60": [4.84, 0.87, 9.53], "O61": [8.77, 12.58, -2.27], "O62": [6.22, 11.8, -0.82], "O63": [7.95, -0.48, 4.18], "O64": [2.14, -0.45, 10.26], "O65": [5.45, 3.62, 5.12], "O66": [0.21, 10.73, 9.99], "O67": [8.89, 9.77, 1.45], "O68": [9.02, -2.04, 2.27], "O69": [4.41, 5.65, 3.75], "O70": [6.64, -0.77, 1.62], "O71": [-0.5, 9.56, 14.3], "O72": [-0.48, 2.97, 0.3], "O73": [-2.44, 10.33, 10.89], "O74": [-2.66, 11.1, 14.05], "O75": [-1.06, 5.86, 9.65], "O76": [9.3, 0.35, 1.03], "O77": [1.97, 3.11, 1.66], "O78": [3.4, 3.76, 6.96], "O79": [1.06, 7.68, 15.47], "O80": [2.87, 8.23, 11.2], "O81": [6.25, 12.9, 6.28], "W82": [-1.37, 7.89, 5.78], "W83": [4.08, 8.39, 9.59], "W84": [7.8, 10.71, 0.57], "W85": [3.86, 4.46, 5.2], "W86": [0.3, 6.44, 8.84], "W87": [5.02, 11.34, 6.17], "W88": [3.14, 0.95, 10.46], "W89": [7.45, 0.43, 5.83], "W90": [0.37, 7.89, 13.74], "W91": [-0.54, 11.38, 13.96], "W92": [6.66, 1.11, 9.43], "W93": [7.64, 9.24, 4.65], "W94": [8.11, -0.36, 2.34], "W95": [3.12, 11.07, 13.69], "W96": [0.65, 2.07, 1.54], "W97": [-1.53, 11.64, 10.33], "W98": [1.44, 4.02, 11.14], "W99": [1.84, 3.31, 7.85], "W100": [6.46, 2.58, 3.63], "W101": [1.38, 9.58, 10.7], "W102": [3.37, 8.0, 5.96], "W103": [5.62, 11.82, 9.71], "W104": [3.34, 6.47, 12.02], "W105": [5.26, 7.28, 3.53], "W106": [-3.26, 12.57, 14.91], "W107": [5.8, 0.74, 13.03], "Re108": [4.5, 9.05, 0.44]}}, "gap_in_hse06_ev": 3.94, "gap_in_r2scan_ev": 2.89, "levels": [{"charges": "+1/0", "above_valence_edge_in_hse06_ev": 2.6, "below_conduction_edge_in_hse06_ev": 1.34, "above_valence_edge_in_r2scan_ev": 2.05}, {"charges": "0/−1", "above_valence_edge_in_hse06_ev": 3.39, "below_conduction_edge_in_hse06_ev": 0.54, "above_valence_edge_in_r2scan_ev": 2.67}, {"charges": "−1/−2", "above_valence_edge_in_hse06_ev": 3.57, "below_conduction_edge_in_hse06_ev": 0.36, "above_valence_edge_in_r2scan_ev": 2.85, "notes_on_hse06": ["Here a carrier lies mainly on the film's atoms beyond the defect's first neighbours at charge −2, in a trap that the film has anyway or that the defect made."]}, {"charges": "−2/−3", "above_valence_edge_in_hse06_ev": 3.86, "below_conduction_edge_in_hse06_ev": 0.07, "above_valence_edge_in_r2scan_ev": 3.18, "notes_on_hse06": ["Here a carrier lies mainly on the film's atoms beyond the defect's first neighbours at charge −2 and −3, in a trap that the film has anyway or that the defect made."]}], "vertical_levels": [{"from_charge": "+1", "to_charge": "0", "above_valence_edge_in_hse06_ev": 3.86, "below_conduction_edge_in_hse06_ev": 0.07}, {"from_charge": "0", "to_charge": "+1", "above_valence_edge_in_hse06_ev": 1.33, "below_conduction_edge_in_hse06_ev": 2.61}, {"from_charge": "−1", "to_charge": "0", "above_valence_edge_in_hse06_ev": 2.55, "below_conduction_edge_in_hse06_ev": 1.39}], "u_by_charge_in_hse06_ev": {"0": 0.8}, "states_in_hse06": [{"charge": "+1", "unpaired_electrons": 0, "lowest_of_the_charges_tried_at_fermi_levels": "below 2.60 eV", "formation_energy_in_r2scan_ev": 0.54, "correction_included_in_hse06_ev": 0.03, "bonds_of_the_added_Re": "O at 1.66, O at 1.75, O at 1.78, O at 1.85, O at 2.04 Å", "unpaired_electrons_tried_in_either_method": [0], "starts": {"HSE06": 1, "r²SCAN": 6}, "largest_force_ev_per_angstrom": 0.038, "relaxed_positions_of_atoms_that_moved_over_0.15_angstrom": {"O2": [3.76, 8.19, 4.14], "O12": [7.6, 4.03, 3.79], "O15": [6.62, 0.72, 7.54], "O17": [1.86, 8.66, 6.13], "O19": [3.85, 7.67, 7.94], "O22": [6.55, 8.77, 3.37], "O23": [2.5, 3.71, 4.29], "O24": [5.26, 9.47, 9.8], "O26": [5.8, 7.16, 5.34], "O28": [-0.35, 7.19, 7.28], "O35": [6.5, 10.6, 5.09], "O36": [6.11, -1.68, 5.71], "O39": [-0.8, 12.35, 5.97], "O45": [3.83, 10.26, 1.38], "O47": [-1.67, 11.41, 8.5], "O48": [4.47, 9.54, 6.29], "O55": [3.16, 6.19, 5.83], "O58": [1.17, 7.24, -2.04], "O65": [5.28, 3.58, 5.0], "O79": [1.14, 7.78, 15.57], "W85": [3.73, 4.5, 5.11], "W87": [5.17, 11.27, 6.15], "W93": [7.81, 9.24, 4.65], "W105": [5.4, 7.17, 3.65]}}, {"charge": "0", "unpaired_electrons": 1, "carriers": "on or beside the defect", "lowest_of_the_charges_tried_at_fermi_levels": "above 2.60 eV and below 3.39 eV", "formation_energy_in_r2scan_ev": 2.59, "bonds_of_the_added_Re": "O at 1.65, O at 1.86, O at 1.88, O at 1.90, O at 1.97 Å", "atoms_with_most_spin": [{"atom": "Re108", "spin": 0.67}, {"atom": "O25", "spin": 0.1, "from_the_added_atom_angstrom": 1.9, "bonds": "Re at 1.86, W at 1.93 Å"}], "unpaired_electrons_tried_in_either_method": [1], "starts": {"HSE06": 1, "r²SCAN": 7}, "largest_force_ev_per_angstrom": 0.016}, {"charge": "−1", "unpaired_electrons": 0, "carriers": "on or beside the defect", "lowest_of_the_charges_tried_at_fermi_levels": "above 3.39 eV and below 3.57 eV", "formation_energy_in_r2scan_ev": 5.26, "correction_included_in_hse06_ev": 0.02, "bonds_of_the_added_Re": "O at 1.64, O at 1.93, O at 1.94, O at 1.95, O at 2.02 Å", "other_minima": [{"uncorrected_energy_over_this_in_hse06_ev": 0.16, "unpaired_electrons": 2, "carriers": "some trapped elsewhere in the film"}], "unpaired_electrons_tried_in_either_method": [0, 2], "starts": {"HSE06": 2, "r²SCAN": 10}, "largest_force_ev_per_angstrom": 0.03, "relaxed_positions_of_atoms_that_moved_over_0.15_angstrom": {"O26": [5.58, 7.72, 5.18], "O45": [3.67, 10.44, 1.31], "Re108": [4.44, 9.27, 0.46]}}, {"charge": "−2", "unpaired_electrons": 1, "carriers": "some trapped elsewhere in the film", "lowest_of_the_charges_tried_at_fermi_levels": "above 3.57 eV and below 3.86 eV", "formation_energy_in_r2scan_ev": 8.11, "correction_included_in_hse06_ev": 0.03, "bonds_of_the_added_Re": "O at 1.64, O at 1.93, O at 1.94, O at 1.95, O at 2.02 Å", "atoms_with_most_spin": [{"atom": "W92", "spin": 0.58, "from_the_added_atom_angstrom": 9.2, "bonds": "O at 1.67, O at 1.91, O at 1.96, O at 1.99, O at 2.01 Å"}], "other_minima": [{"uncorrected_energy_over_this_in_hse06_ev": 0.12, "unpaired_electrons": 1}, {"uncorrected_energy_over_this_in_hse06_ev": 0.17, "unpaired_electrons": 3}, {"uncorrected_energy_over_this_in_hse06_ev": 0.32, "unpaired_electrons": 3}], "unpaired_electrons_tried_in_either_method": [1, 3], "starts": {"HSE06": 4, "r²SCAN": 13}, "largest_force_ev_per_angstrom": 0.03, "relaxed_positions_of_atoms_that_moved_over_0.15_angstrom": {"O26": [5.64, 7.72, 5.16], "Re108": [4.45, 9.25, 0.44]}}, {"charge": "−3", "unpaired_electrons": 2, "carriers": "some trapped elsewhere in the film", "lowest_of_the_charges_tried_at_fermi_levels": "above 3.86 eV", "formation_energy_in_r2scan_ev": 11.29, "correction_included_in_hse06_ev": 0.18, "bonds_of_the_added_Re": "O at 1.64, O at 1.94, O at 1.95, O at 1.96, O at 1.98 Å", "atoms_with_most_spin": [{"atom": "W95", "spin": 0.61, "from_the_added_atom_angstrom": 3.4, "bonds": "O at 1.74, O at 1.94, O at 1.96, O at 1.99, O at 2.04, O at 2.08 Å"}, {"atom": "W92", "spin": 0.59, "from_the_added_atom_angstrom": 9.2, "bonds": "O at 1.67, O at 1.91, O at 1.98, O at 1.99, O at 1.99 Å"}], "other_minima": [{"uncorrected_energy_over_this_in_hse06_ev": 0.2, "unpaired_electrons": 4}, {"uncorrected_energy_over_this_in_hse06_ev": 0.33, "unpaired_electrons": 0}], "unpaired_electrons_tried_in_either_method": [0, 2, 4], "starts": {"HSE06": 6, "r²SCAN": 14}, "largest_force_ev_per_angstrom": 0.019, "relaxed_positions_of_atoms_that_moved_over_0.15_angstrom": {"O8": [5.08, 2.08, 13.88], "O26": [5.65, 7.72, 5.18], "O29": [4.47, 9.64, -1.51], "O59": [-1.52, 3.99, 7.55], "W89": [7.31, 0.48, 5.9], "Re108": [4.41, 9.2, 0.42]}}]}